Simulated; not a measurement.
{"formula": "DyAgSe2", "space_group": "P2_12_12_1", "property": "surface energy and band edges", "of": {"face": "(0 0 1)", "termination": "Se, with DyAg at 1.39 Å, Se at 2.75 Å and Se at 3.41 Å beneath it as cut"}, "method": {"name": "r²SCAN on a slab, with HSE06 for the band edges that are marked so", "program": "our DFT code", "known_error": "In our tests on ten faces, ionisation energies were on average 0.4 eV off in HSE06 and 0.8 in r²SCAN, and up to 1.1 and 1.7 too low (MgO), and seven faces' affinities 0.3 and 0.4 eV off on average, and up to 0.9 and 1.2; the surface energy is untested."}, "notes": ["The cut breaks 6.9 Ag–Se (2.73 Å) and 6.9 Dy–Se (2.87 Å) bonds per nm², for the two new faces together.", "The band edges leave out the 4f levels of Dy, which may really lie in the gap and set the ionisation energy or the affinity.", "The slab is bare and stoichiometric. A learned potential (PET-OMat) chose its cut and starting positions, from which r²SCAN relaxed it, with its middle held. A reconstruction may have been missed.", "The remaining notes are on the crystal's structure and ground state.", "A real form can lie above another if it is made at high pressure or temperature. DFT can also misrank two forms, as r²SCAN puts rutile above anatase, and hcp Co above bcc.", "Dy is calculated as trivalent, with its 4f electrons held in the core, so their moment and levels are left out. Its PAW file is pslibrary's, regenerated with an added f projector that was set by agreement with VASP.", "r²SCAN puts Cu's and Ag's filled d levels too high, so such a compound's gap is typically 0.6 to 1.1 eV too narrow, and can close."], "caution": "Some of these results are doubtful; see the notes after them.", "structure": {"cell": {"a": 4.233, "b": 6.807, "c": 13.758}, "sites": [["Ag", "4a", 0.0056, 0.2061, 0.3739], ["Dy", "4a", 0.2268, 0.7058, 0.3724], ["Se", "4a", 0.2276, 0.5893, 0.7261], ["Se", "4a", 0.2328, 0.9906, 0.526]], "relaxed_in": "r²SCAN", "starting_structure": "a calculated one from the Materials Project", "slab": {"atoms": 32, "thickness_A": 27.5, "surface_cell": {"a": 4.23, "b": 6.81, "gamma": 90.0}}}, "values": {"surface_energy_J_per_m2": 0.53, "ionisation_energy_eV": 6.03, "electron_affinity_eV": 4.46, "ionisation_energy_hse06_eV": 6.35, "electron_affinity_hse06_eV": 4.34, "gap_at_face_eV": 1.57, "tensile_surface_stress_averaged_over_directions_N_per_m": 0.6, "outer_atoms_move_out_from_slab_middle_A": {"Se": 0.16}}, "ground_state": {"method": "r²SCAN", "program": "our DFT code", "energy_above_hull_meV_per_atom": 10, "magnetic_order_without_4f_moments": "none"}, "notes_on_the_results": {"notes": ["Relaxing moves Ag atoms by up to 1.0 Å, so the values are of a face that has rearranged, and may no longer end as it was cut.", "Another cut of this face gives 0.52 J/m².", "The remaining notes are on the crystal's structure and ground state.", "The crystal lies 10 meV per atom above another structure of this formula, one built by analogy with a form of DyAgTe₂, in space group P-42_1m."]}, "run_times": {"this_property": ["The learned potential PET-OMat, first guess at the structure, which DFT may not use (16 atoms): 8 s on 4 vCPUs (Intel Xeon).", "The learned potential PET-OMat, screening and relaxations of candidate slabs, 3 runs (at most 128 atoms): from 76 s (1 face) to 6.2 min (13 faces) on 16 vCPUs, summing to 9.2 min.", "Our DFT code, r²SCAN relaxation in a fixed cell, 8 runs (cell with vacuum): from 16 s (16 atoms, 12 k-points, 5 steps) to 2.2 min (48 atoms, 8 k-points, 6 steps) on 16 vCPUs, summing to 7.9 min.", "Our DFT code, r²SCAN single point, 9 runs: from 26 s (16 atoms, 6 k-points, cell with vacuum) to 50 s (32 atoms, 3 k-points, cell with vacuum) on 4 vCPUs (Intel Xeon), summing to 6.0 min.", "Our DFT code, r²SCAN single point, 6 runs (cell with vacuum): from 30 s (32 atoms, 10 k-points) to 78 s (48 atoms, 10 k-points) on 16 vCPUs (Intel Xeon), summing to 5.0 min.", "Our DFT code, r²SCAN single point with band energies, 4 runs (cell with vacuum): from 45 s (32 atoms, 15 k-points, bands at 26 k-points) to 2.1 min (48 atoms, 10 k-points, bands at 21 k-points) on 16 vCPUs, summing to 5.4 min.", "Our DFT code, r²SCAN single point with band energies, 2 runs (16 atoms, bands at 1 k-point): 27 s (24 k-points) and 29 s (30 k-points) on 4 vCPUs (Intel Xeon).", "Our DFT code, HSE06 single point with band energies (16 atoms, 24 k-points, bands at 2 k-points): 2.2 min on 16 vCPUs (AMD EPYC).", "Our DFT code, HSE06 single point, 4 runs (cell with vacuum): from 2.1 min (16 atoms, 6 k-points) to 17 min (32 atoms, 3 k-points) on 16 vCPUs, summing to 39 min.", "Together these used 19 vCPU-hours.", "These runs were for 4 cuts of its faces together."]}}